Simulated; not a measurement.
{"formula": "C8H8BrNO2", "space_group": "P2_1/c", "property": "electric field gradients and quadrupole couplings", "method": {"name": "r²SCAN+rVV10", "program": "dft", "known_error": "In our tests on 74 crystals, 83 quadrupole couplings of various elements lay typically 10% from the measured ones, and within 25% four times in five, though small ones can be far off."}, "notes": ["The gradients are for atoms at rest. Vzz is the tensor's principal value of largest size. A coupling is the size of eQVzz/h, for the isotope's tabulated quadrupole moment Q (Stone, IAEA, INDC(NDS)-0833, 2021). A site's number counts its element's sites in the structure's order.", "Our tests had no ²H, and no ¹⁴N in a molecule. Where water or a CH₃, NH₃ or NH₄ group turns, a measured coupling is an average, and can be far smaller.", "The remaining notes are on the crystal's structure and ground state.", "In a crystal of molecules, the gap in r²SCAN+rVV10 was typically 35 to 45% narrower than by G₀W₀ in our tests."], "caution": "Some of these results are doubtful; see the notes after them.", "structure": {"cell": {"a": 18.258, "b": 3.91, "c": 12.216, "beta": 109.52}, "sites": [["C", "4e", 0.0657, 0.224, 0.4182], ["C", "4e", 0.1342, 0.0451, 0.2971], ["C", "4e", 0.2037, 0.6346, 0.7868], ["C", "4e", 0.2024, 0.7351, 0.6771], ["C", "4e", 0.267, 0.598, 0.167], ["C", "4e", 0.3273, 0.6578, 0.3759], ["C", "4e", 0.3293, 0.5476, 0.2677], ["C", "4e", 0.3946, 0.6108, 0.4848], ["H", "4e", 0.0139, 0.0831, 0.3679], ["H", "4e", 0.0609, 0.0138, 0.8869], ["H", "4e", 0.0741, 0.2159, 0.5106], ["H", "4e", 0.152, 0.6856, 0.6015], ["H", "4e", 0.2678, 0.517, 0.0825], ["H", "4e", 0.3809, 0.7155, 0.5581], ["H", "4e", 0.4091, 0.1597, 1.0012], ["H", "4e", 0.4465, 0.7368, 0.4785], ["O", "4e", 0.0829, 0.1592, 0.2137], ["O", "4e", 0.134, 0.0642, 0.406], ["N", "4e", 0.2642, 0.6873, 0.8836], ["Br", "4e", 0.4206, 0.3317, 0.2601]], "relaxed_in": "r²SCAN+rVV10", "starting_structure": "a measured one from the Crystallography Open Database"}, "values": {"sites": {"C1": {"Vzz_1e21_V_per_m2": 5.25, "asymmetry": 0.06}, "C2": {"Vzz_1e21_V_per_m2": -3.26, "asymmetry": 0.98}, "C3": {"Vzz_1e21_V_per_m2": 2.01, "asymmetry": 0.71}, "C4": {"Vzz_1e21_V_per_m2": 3.2, "asymmetry": 0.06}, "C5": {"Vzz_1e21_V_per_m2": 3.58, "asymmetry": 0.25}, "C6": {"Vzz_1e21_V_per_m2": 2.7, "asymmetry": 0.54}, "C7": {"Vzz_1e21_V_per_m2": -3.45, "asymmetry": 0.65}, "C8": {"Vzz_1e21_V_per_m2": 0.8, "asymmetry": 0.89}, "H1": {"Vzz_1e21_V_per_m2": 2.66, "asymmetry": 0.1, "isotope": "2H", "quadrupole_coupling_size_MHz": 0.184, "highest_NQR_line_MHz": 0.142}, "H2": {"Vzz_1e21_V_per_m2": 2.79, "asymmetry": 0.1, "isotope": "2H", "quadrupole_coupling_size_MHz": 0.193, "highest_NQR_line_MHz": 0.149}, "H3": {"Vzz_1e21_V_per_m2": 2.69, "asymmetry": 0.09, "isotope": "2H", "quadrupole_coupling_size_MHz": 0.186, "highest_NQR_line_MHz": 0.144}, "H4": {"Vzz_1e21_V_per_m2": 2.9, "asymmetry": 0.03, "isotope": "2H", "quadrupole_coupling_size_MHz": 0.2, "highest_NQR_line_MHz": 0.152}, "H5": {"Vzz_1e21_V_per_m2": 2.69, "asymmetry": 0.05, "isotope": "2H", "quadrupole_coupling_size_MHz": 0.186, "highest_NQR_line_MHz": 0.142}, "H6": {"Vzz_1e21_V_per_m2": 2.85, "asymmetry": 0.03, "isotope": "2H", "quadrupole_coupling_size_MHz": 0.197, "highest_NQR_line_MHz": 0.149}, "H7": {"Vzz_1e21_V_per_m2": 2.8, "asymmetry": 0.03, "isotope": "2H", "quadrupole_coupling_size_MHz": 0.194, "highest_NQR_line_MHz": 0.147}, "H8": {"Vzz_1e21_V_per_m2": 2.78, "asymmetry": 0.02, "isotope": "2H", "quadrupole_coupling_size_MHz": 0.192, "highest_NQR_line_MHz": 0.145}, "O1": {"Vzz_1e21_V_per_m2": -14.9, "asymmetry": 0.02, "isotope": "17O", "quadrupole_coupling_size_MHz": 9.2, "highest_NQR_line_MHz": 2.76}, "O2": {"Vzz_1e21_V_per_m2": 15.3, "asymmetry": 0.32, "isotope": "17O", "quadrupole_coupling_size_MHz": 9.49, "highest_NQR_line_MHz": 2.79}, "N": {"Vzz_1e21_V_per_m2": -9.79, "asymmetry": 0.26, "isotope": "14N", "quadrupole_coupling_size_MHz": 4.84, "highest_NQR_line_MHz": 3.95}, "Br": {"Vzz_1e21_V_per_m2": 73.2, "asymmetry": 0.16, "Vzz_axis": "towards a neighbouring C", "isotope": "79Br", "quadrupole_coupling_size_MHz": 547, "highest_NQR_line_MHz": 275}}}, "ground_state": {"method": "r²SCAN+rVV10", "program": "dft", "energy_above_hull_meV_per_atom": 284, "magnetic_order": "none"}, "notes_on_the_results": {"notes": ["By Löwdin's projections, Br's p orbital along the axis of Vzz holds 1.21 electrons, and the two across it 1.93 each on average. These counts move charge from anions to cations, so they compare only between sites with like neighbours, and to about 0.03 electron. In our tests such counts followed large changes of a gradient, but not always those of about 10%.", "Where the asymmetry is near 1, Vzz's sign and axis say little.", "The remaining notes are on the crystal's structure and ground state.", "Its volume ends 8% smaller than in the measured structure from which it began. The calculation leaves out thermal and zero-point expansion."]}, "run_times": {"this_property": ["r²SCAN+rVV10 single point with electric field gradients (80 atoms, 48 k-points): 26 s on 16 vCPUs (Intel Xeon).", "r²SCAN+rVV10 single point (80 atoms, 48 k-points): 67 s on 16 vCPUs (Intel Xeon).", "Together these used 25 vCPU-minutes."]}}